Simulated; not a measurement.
{"formula": "Tl3Y(PO4)2", "space_group": "P-3m1", "property": "electric field gradients and quadrupole couplings", "method": {"name": "r²SCAN", "program": "dft", "known_error": "In our tests on 74 crystals, 83 quadrupole couplings of various elements lay typically 10% from the measured ones, and within 25% four times in five, though small ones can be far off."}, "notes": ["The gradients are for atoms at rest. Vzz is the tensor's principal value of largest size. A coupling is the size of eQVzz/h, for the isotope's tabulated quadrupole moment Q (Stone, IAEA, INDC(NDS)-0833, 2021). A site's number counts its element's sites in the structure's order.", "Spin–orbit coupling is left out, which can move the gradients at and beside Tl. In our tests it moved some heavy elements' by next to nothing, and Bi's in Bi₂Se₃ by over half.", "We haven't compared a gradient at Tl1 and Tl2 with measurement, so the known error doesn't cover it.", "The remaining notes are on the crystal's structure and ground state.", "The gap in r²SCAN is typically 20 to 30% too narrow, by our tests.", "With spin–orbit coupling a gap in r²SCAN is usually too narrow, so it needn't be nearer the real one than the gap without."], "values": {"sites": {"Tl1": {"Vzz_1e21_V_per_m2": -0.62, "asymmetry": 0.0}, "Tl2": {"Vzz_1e21_V_per_m2": -2.26, "asymmetry": 0.0}, "Y": {"Vzz_1e21_V_per_m2": 1.58, "asymmetry": 0.0}, "P": {"Vzz_1e21_V_per_m2": -1.8, "asymmetry": 0.0}, "O1": {"Vzz_1e21_V_per_m2": 7.97, "asymmetry": 0.0, "Vzz_axis": "along c (towards a neighbouring P)", "isotope": "17O", "quadrupole_coupling_size_MHz": 4.94, "highest_NQR_line_MHz": 1.48}, "O2": {"Vzz_1e21_V_per_m2": 8.36, "asymmetry": 0.1, "Vzz_axis": "towards a neighbouring P", "isotope": "17O", "quadrupole_coupling_size_MHz": 5.18, "highest_NQR_line_MHz": 1.55}}}, "structure": {"cell": {"a": 5.675, "c": 8.121}, "sites": [["Tl", "1a", 0, 0, 0], ["Tl", "2d", "1/3", "2/3", 0.2311], ["Y", "1b", 0, 0, 0.5], ["P", "2d", "1/3", "2/3", 0.7265], ["O", "2d", "1/3", "2/3", 0.914], ["O", "6i", 0.185, 0.815, 0.6617]], "relaxed_in": "r²SCAN", "starting_structure": "a calculated one, made by putting other elements into a structure from the Materials Project or the Crystallography Open Database and relaxing it with the learned potential PET-OMat"}, "ground_state": {"method": "r²SCAN", "program": "dft", "energy_above_hull_meV_per_atom": 48, "magnetic_order": "none"}, "notes_on_the_results": {"notes": ["By Löwdin's projections, O1's p orbital along the axis of Vzz holds 1.55 electrons, and the two across it 1.77 each on average; O2's p orbital along the axis of Vzz holds 1.55 electrons, and the two across it 1.77 each on average. These counts move charge from anions to cations, so they compare only between sites with like neighbours, and to about 0.03 electron. In our tests such counts followed large changes of a gradient, but not always those of about 10%."]}, "run_times": {"this_property": ["r²SCAN single point with electric field gradients (14 atoms, 240 k-points): 13 s on 4 vCPUs (Intel Xeon).", "r²SCAN single point (14 atoms, 240 k-points): 17 s on 4 vCPUs (Intel Xeon).", "Together these used 2.0 vCPU-minutes."]}}